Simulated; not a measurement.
{"formula": "HoPt2", "space_group": "Fd-3m", "property": "relaxed structure and formation energy", "method": {"name": "r²SCAN", "program": "our DFT code", "known_error": "On compounds of trivalent lanthanides with 4f in the core in our tests, it missed measured volumes by 1.5% and five formation enthalpies by 0.1 eV per atom on average. Its competing phases and elements may have used one too. Put on one zero, their energies agreed within 0.13 meV per atom in nine of ten, but about one magnetic run in fifty ended in another state."}, "notes": ["A learned potential took the relaxation's first steps, and DFT finished it. No distortion of lower symmetry was looked for, except any that an order of spins or orbitals brings, so the crystal may be unstable against one.", "The values with spin–orbit coupling rest on a further run, with no atom moved. All the others leave it out. In our tests on six compounds, our DFT code and VASP differed by 0.01 eV per atom on average in the coupling's effect on the formation energy. The coupling's change in the states at the Fermi level is from a coarse mesh of k-points, which in our tests left it up to 0.06 per eV per atom off.", "The hull is built from a list of measured and predicted phases of these elements, in the same method. Most of those were relaxed by a learned potential and then loosely by DFT, which in a few left the potential's cell as it was.", "The states at the Fermi level are averaged over about 0.1 eV.", "The formation energy is relative to hcp Ho (taken without spin, though weak 5d moments would lower it by about 20 meV per atom) and fcc Pt.", "A real form can lie above another if it is made at high pressure or temperature. DFT can also misrank two forms, as r²SCAN puts rutile above anatase, and hcp Co above bcc.", "Ho is calculated as trivalent, with its 4f electrons held in the core, so their moment and levels are left out. Its PAW file is pslibrary's, regenerated with an added f projector that was set by agreement with VASP.", "Holding 4f in the core leaves false steps in formation energy from one lanthanide to the next. The energy above the hull mostly cancels these steps. A frozen 4f shell overstates the lanthanides' contraction. In our r²SCAN tests against measured cells, insulators' volumes were typically 2% too large with Pr or Nd and 1 to 2% too small with Dy to Tm, against 0.5% too large with Y, La or Lu.", "Its values with spin–orbit coupling are our DFT code's without it, plus the changes that VASP finds in r²SCAN, since our DFT code can't add it with our PAW files that hold 4f electrons in the core."], "values": {"formation_energy_eV_per_atom": -1.211, "energy_above_hull_meV_per_atom": 61, "band_gap_eV": 0.0, "states_at_fermi_level_per_eV_per_atom": 0.49, "unenhanced_sommerfeld_coefficient_mJ_per_K2_per_mol_of_atoms": 1.15, "density_g_per_cm3": 16.71, "volume_Å3_per_atom": 18.39, "magnetic_order_without_4f_moments": "none", "formation_energy_with_spin_orbit_eV_per_atom": -1.182, "band_gap_with_spin_orbit_eV": 0.0, "states_at_fermi_level_with_spin_orbit_per_eV_per_atom": 0.45, "dimensions_of_bonding": 3, "is_polar": false, "nearest_neighbours_Å": {"Pt–Pt": 2.69, "Ho–Pt": 3.16}, "neighbours": {"Ho": "12 Pt at 3.16 Å and 4 Ho at 3.30 Å", "Pt": "6 Pt at 2.69 Å and 6 Ho at 3.16 Å [icosahedron]"}, "lowest_mixture_of_other_formulas": [{"formula": "Ho3Pt5", "space_group": "Cmcm", "share_of_atoms": 0.667, "formation_energy_eV_per_atom": -1.31, "structure_is_from": "Alexandria"}, {"formula": "HoPt3", "space_group": "Pm-3m", "share_of_atoms": 0.333, "formation_energy_eV_per_atom": -1.137, "structure_is_from": "the Materials Project"}], "energy_above_that_mixture_meV_per_atom": 42}, "measured": ["Measured at an unlisted temperature: a = 7.586 Å (Transactions of the Metallurgical Society of AIME 236, 1509, 1966; COD 1537883). The relaxed volume is 1.1% larger.", "Measured: volume 18.23 Å³/atom (diffraction).", "Measured: volume 18.19 Å³/atom (diffraction)."], "structure": {"origin_choice": 2, "cell": {"a": 7.614}, "sites": [["Ho", "8a", 0.125, 0.125, 0.125], ["Pt", "16d", 0.5, 0.5, 0.5]], "relaxed_in": "r²SCAN", "before_relaxation": {"source": "a measured one from the Crystallography Open Database", "space_group": "Fd-3m", "origin_choice": 2, "cell": {"a": 7.586}, "sites": [["Ho", "8a", 0.125, 0.125, 0.125], ["Pt", "16d", 0.5, 0.5, 0.5]]}}, "notes_on_the_results": {"notes": ["The crystal lies 61 meV per atom above another structure of this formula, one built by analogy in space group Cmcm. That structure has a formation energy of −1.272 eV per atom and 18.8 Å³ per atom, and is listed with 6 atoms in its primitive cell. On its own mesh of k-points, that structure's gap is zero in r²SCAN.", "The relaxed crystal is itself among the listed phases, one from the Materials Project, and the Materials Project or the COD lists a sample in its space group.", "No lower state came from starting with parallel or opposed spins."]}, "run_times": {"relaxation_and_ground_state": ["The learned potential PET-OMat, first guess at the structure, which DFT may not use (6 atoms): 7 s on 4 vCPUs (AMD EPYC).", "Our DFT code, r²SCAN single point, 9 runs (6 atoms): from 5 s (7×7×7 k-mesh, light settings) to 9 s (7×7×7 k-mesh, spin-polarised, light settings) on 4 vCPUs (Intel Xeon), summing to 58 s.", "Our DFT code, r²SCAN single point, 3 runs (12 atoms, spin-polarised, light settings): from 6 s to 19 s (both of those: 256 k-points) on 16 vCPUs, summing to 43 s.", "Our DFT code, r²SCAN relaxation (6 atoms, 7×7×7 k-mesh, 4 steps): 8 s on 4 vCPUs (Intel Xeon).", "Our DFT code, r²SCAN single point with band energies (6 atoms, 432 k-points, bands at 72 k-points): 8 s on 4 vCPUs (Intel Xeon)."]}}